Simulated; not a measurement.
{"formula": "Ta3O6N", "space_group": "Cm", "property": "spontaneous polarisation and its reversal", "method": {"name": "r²SCAN, by the Berry phase along a path from a relaxed non-polar structure, at 0 K", "program": "The DFT code, with our own scripts for that structure, the path, the branch and the barrier", "known_error": "The error of these figures isn't known, since our tests against measurement counted no such run."}, "notes": ["Of five far references that were found, DFT was given only the one that a learned potential, PET-OMat, chose after relaxing each itself. No value here is the potential's.", "References were sought only in the crystal's primitive cell. An antipolar order that needs a larger cell wasn't tried, and could lie far lower, even below the crystal.", "The search can miss a real ferroelectric, as in our tests it did NaNO₂, which reverses by turning its groups.", "The values leave out spin–orbit coupling.", "The remaining notes are on the crystal's structure and ground state.", "The gap in r²SCAN is typically 20 to 30% too narrow, by our tests."], "caution": "Some of these results are doubtful; see the notes after them.", "values": {"spontaneous_polarisation_μC_per_cm2": null, "switching_barrier_upper_bound_meV_per_atom": null, "polar_well_depth_upper_bound_meV_per_atom": null, "ideal_switching_field_upper_bound_MV_per_cm": null}, "structure": {"cell": {"a": 20.724, "b": 3.855, "c": 11.924, "beta": 120}, "sites": [["Ta", "2a", 0, 0, 0], ["Ta", "2a", 0.0238, 0, 0.7457], ["Ta", "2a", 0.1027, 0, 0.3717], ["Ta", "2a", 0.2098, 0, 0.7411], ["Ta", "2a", 0.6284, 0, 0.0036], ["Ta", "2a", 0.7354, 0, 0.3705], ["Ta", "2a", 0.8113, 0, 0.0002], ["Ta", "2a", 0.8391, 0, 0.7391], ["Ta", "2a", 0.9199, 0, 0.373], ["O", "2a", 0.0184, 0, 0.3846], ["O", "2a", 0.0474, 0, 0.1844], ["O", "2a", 0.1269, 0, 0.7587], ["O", "2a", 0.1661, 0, 0.5629], ["O", "2a", 0.2104, 0, 0.37], ["O", "2a", 0.2946, 0, 0.9596], ["O", "2a", 0.3216, 0, 0.7477], ["O", "2a", 0.4187, 0, 0.3721], ["O", "2a", 0.5175, 0, 0.0019], ["O", "2a", 0.5477, 0, 0.7915], ["O", "2a", 0.6287, 0, 0.3742], ["O", "2a", 0.6715, 0, 0.1816], ["O", "2a", 0.7153, 0, 0.9959], ["O", "2a", 0.7904, 0, 0.559], ["O", "2a", 0.8199, 0, 0.3586], ["O", "2a", 0.8718, 0, 0.1776], ["O", "2a", 0.8957, 0, 0.9591], ["O", "2a", 0.9689, 0, 0.5671], ["N", "2a", 0.0923, 0, 0.969], ["N", "2a", 0.7481, 0, 0.7832], ["N", "2a", 0.9438, 0, 0.7915]], "relaxed_in": "r²SCAN", "starting_structure": "a calculated one from the Materials Project"}, "ground_state": {"method": "r²SCAN", "program": "dft", "energy_above_hull_meV_per_atom": 9, "magnetic_order": "none"}, "notes_on_the_results": {"notes": ["This run failed a check, so its figures are only in these notes, as calculated, and aren't given as values. The route that was found is so long and so high that it says little of the crystal's own polarisation.", "The polarisation came out as 45.1 μC/cm², along [−1 0 −0.04]. The polarisation is the change from the reference, a non-polar structure halfway to the reversed crystal, on the one branch that the Berry phase follows over 11 points of a path from there to the crystal, which are interpolated and not relaxed. It is the charge that this route carries, and one that moves other atoms, or turns whole molecules, can give another size or the opposite sign.", "Relaxed with its symmetry held, the reference has space group P-1, and came out 422 meV per atom above the crystal.", "With its own axes and origin, it has a = 3.795 Å, b = 10.753 Å, c = 11.67 Å, alpha = 113.71°, beta = 97.05° and gamma = 96.01°, with Ta at 1a (0, 0, 0), Ta at 2i (0.0965, 0.1935, 0.3614), Ta at 2i (0.1373, 0.1456, 0.6333), Ta at 2i (0.309, 0.5035, 0.6429), Ta at 2i (0.4447, 0.3173, 0.995), O at 1e (0.5, 0.5, 0), O at 1g (0, 0.5, 0.5), O at 2i (0.054, 0.0976, 0.1829), O at 2i (0.068, 0.7077, 0.9996), O at 2i (0.1892, 0.3131, 0.582), O at 2i (0.2748, 0.2294, 0.809), O at 2i (0.3628, 0.745, 0.6435), O at 2i (0.3641, 0.8408, 0.3849), O at 2i (0.4279, 0.1151, 0.9969), O at 2i (0.4996, 0.6009, 0.8152), N at 1h (0.5, 0.5, 0.5) and N at 2i (0.0039, 0.0524, 0.4082).", "From the reference to the crystal, the crystal's sites move along the polarisation by Ta1 +0.13, Ta2 −0.04, Ta3 +0.03, Ta4 −0.25, Ta5 +1.03, Ta6 +0.58, Ta7 +0.38, Ta8 +0.21, Ta9 +0.09, O1 −0.02, O2 +0.15, O3 −0.13, O4 −0.16, O5 −0.11, O6 −0.13, O7 −0.03, O8 −0.18, O9 −0.45, O10 −0.04, O11 −0.21, O12 +0.99, O13 −0.16, O14 +0.36, O15 −0.03, O16 −0.07, O17 +0.08, O18 +0.13, N1 −0.10, N2 −0.18 and N3 +0.02 Å, measured from the mean of the O atoms. The largest shift in any direction is 1.82 Å, of Ta.", "Barrier to reversal: at most 491 meV per atom, at 52% of the way from the crystal to the reference. The points between the two are interpolated and not relaxed, so the hump may be far smaller or absent on a better path, and another route could be easier. Without the hump, the barrier would be the reference's own height.", "Ideal switching field: at most 490 MV/cm, from the path's steepest slope of the energy against the polarisation, with the whole crystal turning over at once. Real crystals switch at far lower fields, by moving the walls between domains, if they don't break down first.", "The path has a gap at every point that was calculated, and the reference's is 0.72 eV.", "The search found only far references, which take a large shear, or a shift of over 1.2 Å for some atom or 0.56 Å as a root mean square. A real crystal may well not switch by so long a route.", "A path with a barrier of over 300 meV per atom doesn't show that a field could reverse the crystal."]}, "run_times": {"this_property": ["The learned potential PET-OMat, screening of polarisation-switching paths (30 atoms, 5 paths): 64 s on 4 vCPUs (AMD EPYC).", "r²SCAN relaxation, 2 runs (30 atoms): 22 s (24 k-points, 14 steps) and 53 s (60 k-points, 8 steps) on 16 vCPUs.", "r²SCAN single point (30 atoms, 108 k-points): 26 s on 16 vCPUs (Intel Xeon).", "r²SCAN single point with band energies, 4 runs (30 atoms, 72 k-points): from 24 s (bands at 15 k-points) to 65 s (bands at 188 k-points) on 16 vCPUs (Intel Xeon), summing to 2.4 min.", "r²SCAN single point with Berry-phase polarisation, 11 runs (30 atoms, 7×7×7 k-mesh): 76 s to 5.3 min each on 16 vCPUs, summing to 29 min.", "Together these used 9.0 vCPU-hours."]}}